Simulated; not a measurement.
{"formula": "Ag2CdGeTe4", "space_group": "I-4", "property": "Pockels effect", "method": {"name": "r²SCAN perturbation theory for χ⁽²⁾, the Raman tensors and the Born charges, and r²SCAN+rVV10 finite displacements for the vibrations at Γ, in a clamped cell at 0 K and at low optical frequency", "program": "The DFT code, with our own scripts for combining those by Veithen, Gonze and Ghosez's formula", "known_error": "The error of these figures isn't known, since our tests against measurement counted no such run."}, "notes": ["If spin–orbit coupling, which this response leaves out, makes the real gap narrower than r²SCAN's is without it, the electrons' response is probably larger, and if it closes or inverts the gap these values don't hold.", "The remaining notes are on the crystal's structure and ground state.", "The ground state's two gaps alone don't show whether spin–orbit coupling has inverted the bands.", "r²SCAN+rVV10 puts Cu's and Ag's filled d levels too high, so such a compound's gap is typically 0.6 to 1.1 eV too narrow, and can close.", "With spin–orbit coupling a gap in r²SCAN+rVV10 is usually too narrow, unless the bands are inverted, so it needn't be nearer the real one than the gap without."], "caution": "Some of these results are doubtful; see the notes after them.", "values": {"largest_r_pm_per_V": null, "largest_n3r_pm_per_V": null, "largest_n3r_over_the_permittivity_along_the_field_pm_per_V": null}, "structure": {"cell": {"a": 6.387, "c": 12.422}, "sites": [["Ag", "2a", 0, 0, 0], ["Ag", "2c", 0, 0.5, 0.25], ["Cd", "2b", 0, 0, 0.5], ["Ge", "2d", 0, 0.5, 0.75], ["Te", "8g", 0.2334, 0.2579, 0.8699]], "relaxed_in": "r²SCAN+rVV10", "starting_structure": "a calculated one, made by putting other elements into a structure from the Materials Project or the Crystallography Open Database and relaxing it with the learned potential PET-OMat"}, "ground_state": {"method": "r²SCAN+rVV10", "program": "dft", "energy_above_hull_meV_per_atom": 6, "magnetic_order": "none"}, "notes_on_the_results": {"notes": ["This run failed a check, so its figures are only in these notes, as calculated, and aren't given as values. In r²SCAN+rVV10 the least direct gap is only 0.36 eV, under our limit of 0.7 eV, below which a response of third order depends strongly on the gap, and may not be converged.", "The electrons' response keeps r²SCAN's own gap, which is about 0.4 eV on its k-mesh, though a mesh can miss the band edges. The cell is clamped, as above its acoustic resonances, so the part that a piezoelectric strain adds is left out.", "r in pm/V, with its electrons' and its ions' parts in brackets, and x, y and z along a, b and c: r₆₃ = +13.1 (+13.5, −0.33), r₄₁ = +13.1 (+12.8, +0.24), r₅₁ = +2.70 (+2.29, +0.41), r₁₃ = +2.15 (+2.40, −0.25), and symmetry gives the rest.", "The largest coefficient for any polarisation of the light and direction of the field is 15.4 pm/V, for light polarised at θ = 55° from z and φ = 40° from x, and a field at θ = 55° from z and φ = 38° from x. The clamped permittivity along that field is 13.9.", "Of that coefficient, taken as positive, the electrons give +15.3 pm/V and the ions +0.11. The ions' largest parts come from the vibrations at 213 cm⁻¹ (−0.42 pm/V, with its kinetic energy 72% on Ge and 27% on Te), 137 cm⁻¹ (+0.41 pm/V, with 59% on Te and 39% on Ag) and 128 cm⁻¹ (+0.40 pm/V, with 55% on Te, 32% on Ag and 13% on Cd).", "The electrons' refractive index n at low frequency is 3.393 for light polarised across c and 3.475 along it. A field E changes the refractive index n by −n³rE/2.", "The product n³r reaches 617 pm/V, for about the same light and field as r.", "The ratio of n³r to the clamped permittivity along the field reaches 44.4 pm/V, for about the same light and field as r."]}, "run_times": {"this_property": ["r²SCAN DFPT Raman tensors and χ⁽²⁾ with their ground state (8 atoms, 4×4×4 k-mesh, 7×7×7 k-mesh for the density and further k-points of its own for the field's response): 37 min on 16 vCPUs (AMD EPYC).", "r²SCAN+rVV10 finite-difference Γ-point phonons with their ground state (8 atoms, 144 k-points): 2.2 min on 16 vCPUs (AMD EPYC).", "r²SCAN DFPT permittivity and Born charges with their ground state (8 atoms, 144 k-points, further k-points of its own for the field's response): 75 s on 16 vCPUs (AMD EPYC).", "Together these used 11 vCPU-hours."]}}